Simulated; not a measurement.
{"formula": "TiTa6C3S6", "space_group": "C2/m", "property": "orbital make-up of the electronic states", "method": {"name": "r²SCAN, with Löwdin's projections of the states", "program": "our DFT code", "known_error": "In our tests on 61 crystals, our DFT code and VASP agreed within 0.05 eV on a centre and 1 point on a share nine times in ten, but another choice of orbitals often changes a share by 10 to 60% of itself, and typically moves a centre by 0.1 eV, or by 0.3 for an early metal's d and 0.7 for a metal's p."}, "notes": ["Our DFT code projects the states on free atoms' orbitals, made orthogonal by Löwdin's method, and our own script averages over energy, so counts and shares are approximate.", "A shell's centre is the mean energy of the middle 80% of its filled states, over all its element's atoms, and its marks are the means around their 10% and 90% points. Its count includes its share of the bonds, so a formally empty shell has one too.", "Energies are from the Fermi level, and states are counted down to −17 eV. A shell may have gaps between its marks, so its centre is a mean and needn't be a level. Weight in a distant band can pull a mark far out, and the centre too.", "Densities of states are of both spins, and are converged to about 5%, except beside narrow peaks and in dips. Those at the Fermi level are averaged over about 0.1 eV, so beside a steep edge they take in its tail.", "The rest of the states lies in shells that aren't named, such as most elements' outer s, or in no orbital, as between the atoms. Most metals' empty p shells aren't projected on, so their neighbours' counts and shares take in part of that weight.", "These states are calculated without spin–orbit coupling, which would split Ta 5d.", "The remaining notes are on the crystal's structure and ground state.", "r²SCAN can give a metal moments that are too large, or that the real one lacks, and can choose the wrong order."], "caution": "The crystal's structure or ground state is in some doubt; see the notes after the results.", "structure": {"cell": {"a": 5.739, "b": 9.934, "c": 8.924, "beta": 102.4}, "sites": [["Ti", "2a", 0, 0, 0], ["Ta", "4i", 0.1237, 0, 0.3729], ["Ta", "8j", 0.1234, 0.3336, 0.3696], ["C", "2d", 0, 0.5, 0.5], ["C", "4h", 0, 0.1684, 0.5], ["S", "4i", 0.2737, 0, 0.8202], ["S", "8j", 0.2269, 0.1667, 0.1809]], "relaxed_in": "r²SCAN", "starting_structure": "a calculated one from the Materials Project"}, "values": {"filled_shells": {"Ti 3d": {"electrons_per_atom": 2.8, "centre_eV": -2.39, "lower_mark_eV": -7.6, "upper_mark_eV": -0.1}, "Ta 5d": {"electrons_per_atom": 3.8, "centre_eV": null, "lower_mark_eV": null, "upper_mark_eV": -0.9}, "C 2p": {"electrons_per_atom": 3.4, "centre_eV": -5.24, "lower_mark_eV": -7.2, "upper_mark_eV": -3.0}, "S 3p": {"electrons_per_atom": 4.5, "centre_eV": -4.47, "lower_mark_eV": -6.6, "upper_mark_eV": -2.3}}, "states_at_the_fermi_level_per_eV_per_atom": 0.32, "mean_states_per_eV_per_atom_in_ranges_from_the_fermi_level": {"−1.5 to 0 eV": 0.28, "−0.3 to 0 eV": 0.42, "0 to 0.3 eV": 0.28, "0 to 1.5 eV": 0.34}, "shares_at_the_fermi_level_percent": {"Ta 5d": 46, "Ti 3d": 34, "S 3p": 12, "C 2p": 4, "the rest": 4}, "states_at_the_fermi_level_per_eV_per_atom_of_its_element": {"Ti 3d": 1.75, "Ta 5d": 0.39, "C 2p": 0.061, "S 3p": 0.1}}, "ground_state": {"method": "r²SCAN", "program": "our DFT code", "energy_above_hull_meV_per_atom": 17, "magnetic_order": "ferromagnetic", "kind_of_order_is_decided_in_this_method": false}, "notes_on_the_results": {"notes": ["Part of Ta 5d lies far down, among the s bands, which pull its lower mark down to −10.6 eV, and can pull its centre too, which comes out at −4.52 eV, so neither is given as a value.", "Within 1.5 eV of the Fermi level the density of states, per eV and atom and averaged over about 0.1 eV, is highest (0.56) at the upper end of that range. Within 1.5 eV of the Fermi level it is lowest (0.16) at −0.85 eV.", "The remaining notes are on the crystal's structure and ground state.", "The magnetic order is undecided, since the lowest states are too close to rank with confidence."]}, "run_times": {"this_property": ["Our DFT code, r²SCAN single point with density of states, 2 runs (16 atoms, 1,568-point k-mesh for the density of states, spin-polarised): 2.5 min (196 k-points) and 4.3 min (726 k-points) on 16 vCPUs (AMD EPYC)."]}}